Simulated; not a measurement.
{"formula": "LiH", "space_group": "Fm-3m", "property": "relaxed structure and formation energy", "method": {"name": "r²SCAN", "program": "dft", "known_error": "On compounds other than oxides and halides in our tests, it missed measured formation enthalpies by 0.06 eV per atom and volumes by 1.6% on average. Its competing phases and elements may have used one too. Put on one zero, their energies agreed within 0.13 meV per atom in nine of ten, but about one magnetic run in fifty ended in another state."}, "notes": ["A learned potential took the relaxation's first steps, and DFT finished it. No distortion of lower symmetry was looked for, except any that an order of spins or orbitals brings, so the crystal may be unstable against one.", "The hull is built from a list of measured and predicted phases of these elements, in the same method. Most of those were relaxed by a learned potential and then loosely by DFT, which in a few left the potential's cell as it was.", "The formation energy leaves out zero-point energy, which matters with so much hydrogen.", "The formation energy is relative to bcc Li and H₂ molecules.", "Our list of phases has no other structure of this formula, so none was compared.", "The gap in r²SCAN is typically 20 to 30% too narrow, by our tests."], "caution": "Some of these results are doubtful; see the notes after them.", "values": {"formation_energy_eV_per_atom": -0.468, "energy_above_hull_meV_per_atom": 0, "cohesive_energy_eV_per_atom": 2.42, "band_gap_eV": 3.63, "gap_is_direct": true, "least_direct_gap_eV": 3.63, "density_g_per_cm3": 0.82, "volume_Å3_per_atom": 8.03, "magnetic_order": "none", "dimensions_of_bonding": 3, "is_polar": false, "nearest_neighbours_Å": {"Li–H": 2.0}, "neighbours": {"Li": "6 H at 2.00 Å [LiH₆ octahedron]", "H": "6 Li at 2.00 Å"}, "shortest_distances_of_other_pairs_Å": {"Li–Li": 2.83}, "lowest_mixture_of_other_formulas": [{"formula": "Li6H5", "space_group": "C2/m", "share_of_atoms": 0.917, "formation_energy_eV_per_atom": -0.373, "structure_is_from": "Alexandria"}, {"formula": "H2", "share_of_atoms": 0.083}], "energy_above_that_mixture_meV_per_atom": -126}, "measured": ["Measured at an unlisted temperature: a = 4.074 Å (Wu et al., Acta Crystallographica B, 2007; COD 2102764). That crystal had deuterium in place of hydrogen. The relaxed volume is 5.0% smaller.", "The measured enthalpy of formation is −0.47 eV per atom, at 298 K, by hydrolysis calorimetry, taken here to be of the form with space group Fm-3m (quoted by Smith et al., 1962).", "The measured cohesive energy is 2.49 eV per atom, with the zero-point energy taken out (quoted by Goldzak et al., arXiv:2208.04865, 2022).", "The measured bulk modulus is 32.4 GPa (quoted by Abou Haibeh and Huberman, arXiv:2311.05107, 2023).", "The measured isotropic shear modulus is 35.6 GPa, by ultrasonic pulse-echo, on a pressed polycrystal (Marsh, Los Alamos Scientific Laboratory Report LA-4942, 1972).", "The measured isotropic Young's modulus is 77.6 GPa, by ultrasonic pulse-echo, on a dense pressed polycrystal (Marsh, Los Alamos Scientific Laboratory Report LA-4942, 1972).", "The measured isotropic Poisson's ratio is 0.089, by ultrasonic pulse-echo, on a dense pressed polycrystal (Marsh, Los Alamos Scientific Laboratory Report LA-4942, 1972).", "Another published value of the isotropic Poisson's ratio is 0.106 (quoted by Toher et al., arXiv:1611.05714, 2016).", "The measured Debye temperature is 1135 K, from the elastic constants, on a single crystal (quoted by Plekhanov, Physics-Uspekhi, 2003).", "The measured melting point is 961 K, from freezing curves (quoted by Smith et al., 1962).", "The measured heat capacity is 14.05 J/(K·mol of atoms), at 300 K (quoted by Nath et al., arXiv:1603.06924, 2016).", "The measured standard entropy is 10 J/(K·mol of atoms), at 298 K (quoted by the CRC Handbook of Chemistry and Physics, 2000).", "The measured linear thermal expansion is 36.5 × 10⁻⁶/K, at 300 K (quoted by Plekhanov, Physics-Uspekhi, 2003).", "The measured thermal conductivity of the lattice is 15 W/(m K), at 300 K (quoted by Toher et al., arXiv:1407.7789, 2014).", "The measured highest zone-centre phonon that isn't an LO mode is 592 cm⁻¹ (quoted by Plekhanov, Physics-Uspekhi, 2003).", "The measured static permittivity is 12.9 (quoted by Plekhanov, arXiv:0907.3817, 2009).", "The measured electronic permittivity is 3.61 (quoted by Plekhanov, arXiv:0907.3817, 2009).", "The measured refractive index is 1.9, extrapolated to infinite wavelength from visible light, at 25 °C, by refraction through prisms, on crystal fragments (quoted by Smith et al., 1962).", "The measured isotropic chemical shift of its H atoms is 3 ppm, relative to tetramethylsilane, by solid-state NMR, on a commercial sample of 95% purity (Franco et al., Journal of Physical Chemistry C, 2013).", "A measured enthalpy of formation is usually for about 298 K, and from the elements in their standard states. It includes zero-point motion and the heat that the compound and its elements take up from 0 K, which a calculated formation energy leaves out.", "A measured cohesive energy includes spin–orbit coupling, which usually lowers it, and which matters only with heavier elements. Zero-point motion, which a calculated one leaves out, lowers it too, unless that has been taken out.", "A measured gap includes the effects of vibrations and of spin–orbit coupling, which usually narrow it, and an optical one is lower again by the exciton's binding. Where the gap is indirect, a value that isn't said to be direct or indirect may be the lowest direct gap.", "Measured: cohesive energy 112.1 kcal/mol.", "Measured: cohesive energy 112.5 kcal/mol (298 K).", "Measured: cohesive energy 112.5 kcal/mol, or 2.439 eV per atom (298 K).", "Measured: density 0.77 g/cm³ (rock salt, X-ray density).", "Measured: density 0.78 g/cm³ (cubic, 298 K).", "Measured: formation enthalpy -90.54 kJ/mol, or -0.4692 eV/atom (powder, 298.15 K, National Bureau of Standards evaluation of thermochemical measurements).", "Measured: formation enthalpy -90.5 kJ/mol (powder, tabulated standard enthalpy of formation).", "Measured: formation enthalpy -21.34 kcal/mol (298 K, reaction calorimetry with water).", "Measured: volume 8.16 Å³/atom (diffraction)."], "structure": {"cell": {"a": 4.005}, "sites": [["Li", "4a", 0, 0, 0], ["H", "4b", 0.5, 0.5, 0.5]], "relaxed_in": "r²SCAN", "before_relaxation": {"source": "a measured one, of the deuterated compound, from the Crystallography Open Database", "space_group": "Fm-3m", "cell": {"a": 4.074}, "sites": [["Li", "4a", 0, 0, 0], ["H", "4b", 0.5, 0.5, 0.5]]}}, "notes_on_the_results": {"notes": ["Its volume ends 5% smaller than in the measured structure from which it began, which is beyond the usual error.", "Through its 6 H, Li shares edges with 12 Li, and corners with 6 Li (Li–H–Li 180°).", "The relaxed crystal is itself among the listed phases, one from the Materials Project, and the Materials Project or the COD lists a sample in its space group.", "No moments survive from a start with parallel spins.", "The band gap is direct, at X."]}, "run_times": {"relaxation_and_ground_state": ["r²SCAN single point, 2 runs (2 atoms): 3 s (8×8×8 k-mesh, spin-polarised) and 3 s (13×13×13 k-mesh) on 4 vCPUs (Intel Xeon).", "r²SCAN relaxation (2 atoms, 8×8×8 k-mesh, 4 steps): 4 s on 4 vCPUs (Intel Xeon).", "r²SCAN single point with band energies, 2 runs (2 atoms, 8×8×8 k-mesh): 3 s (bands at 133 k-points) and 3 s (bands at 12 k-points) on 4 vCPUs (Intel Xeon).", "Together these used 64 vCPU-seconds."]}}